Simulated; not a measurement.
{"formula": "Co4Cu", "space_group": "I4/m", "property": "optical response and colour of a metal", "method": {"name": "r²SCAN", "program": "dft", "known_error": "In our tests on 21 metals, its reflectance near 633 nm missed the measured one by 4 percentage points in the median, but by 19 to 28 in copper, TiN and AuAl₂, and in an earlier test by 38 in VN."}, "notes": ["The spectrum is that of independent particles, without local fields or spin–orbit coupling. The free electrons' damping isn't calculated, but taken as 0.1 eV. The transitions between bands are smeared by 0.1 eV, and their lifetimes, which would smooth peaks and dips, are left out.", "A reflectance is a flat surface's at normal incidence, and the colour is that of its mirror reflection in daylight. They and ε are means over polarisations. The film is free-standing and has that mean ε, and the sunlight is AM1.5G. The sphere is far smaller than the wavelength, and a value for a range is a mean over photon energy.", "r²SCAN puts the filled d bands of Cu too high, so any transitions from them begin too low, in a true metal by some tenths of an eV. These are the figures of the magnetic order that is given, and can change much with that order. The plasma energy and colour can be far off if the moments are false.", "The lowest plasmon is taken as the first energy at which ε₁ rises through zero with an ε₂ under 2, or under 5 if that zero is sharp. The strongest peak of energy loss can lie far higher. Over 8 eV ε₁ often grazes zero, so the plasmon can be many eV wide, and another zero could have counted. Its energy hasn't been tested against measurement.", "The remaining notes are on the crystal's structure and ground state.", "r²SCAN puts the magnetic metals Cr, Fe and Co too low in energy beside many of their compounds, so one that has been made can seem unstable, most of all where that element is among its competing phases.", "r²SCAN can give a metal moments that are too large, or that the real one lacks, and can choose the wrong order."], "values": {"unscreened_plasma_energy_of_free_electrons_eV": 7.17, "least_unscreened_plasma_energy_over_polarisations_eV": 7.04, "polarisation_of_plasmon_and_onset": "none, as they are those of the mean ε", "lowest_plasmon_eV": 11.86, "interband_onset_eV": null, "reflectance_percent": {"450 nm": 62, "550 nm": 60, "633 nm": 62, "650 nm": 63}, "permittivity_at_633_nm": {"ε1": -7.9, "ε2": 18}, "interband_ε2": {"0.5 eV": 46, "0.75 eV": 45, "1 eV": 38, "1.25 eV": 27, "1.5 eV": 20, "2 eV": 18, "3 eV": 14, "5 eV": 4.9}, "plasmonic_quality_−ε1/ε2_at_633_nm": 0.44, "colour_CIELAB": {"L*": 82, "a*": 2, "b*": -1, "C*": 2}, "sunlight_absorbed_by_an_opaque_piece_percent": 29, "daylight_through_a_10_nm_film_percent": 22, "width_of_hyperbolic_range_eV": 0.0, "absorption_of_a_small_sphere_in_water_um2_per_um3": {"400 to 700 nm": 14, "700 to 1350 nm": 3.6}, "mean_interband_ε2_from_800_to_2500_nm": 35}, "structure": {"cell": {"a": 5.535, "c": 3.562}, "sites": [["Co", "8h", 0.1999, 0.4057, 0], ["Cu", "2a", 0, 0, 0]], "relaxed_in": "r²SCAN", "starting_structure": "a calculated one from the Alexandria database"}, "ground_state": {"method": "r²SCAN", "program": "dft", "energy_above_hull_meV_per_atom": 90, "magnetic_order": "ferromagnetic"}, "notes_on_the_results": {"notes": ["The free electrons' plasma energy is 7.17 eV (7.0 across c and 7.4 along c). With the transitions between bands, the lowest plasmon lies at 11.86 eV, where the mean ε₁ rises through zero and ε₂, with the free electrons' part, is 1.8.", "Up to 8 eV, the mean ε₂ of the transitions between bands has a local peak of 5.6 at 7.0 eV. It is already over 1 at 0.3 eV, the lowest energy that is looked at, so no onset is given. A clear window, in which it stays under 1 just above the plasmon, is looked for only where the plasmon lies under 5 eV.", "The absorption of a small sphere of it in water has no strong, clear peak between 0.5 and 5 eV, but rises to 109 μm² per μm³ by 5 eV. The sphere's plasmon needs ε₁ near −3.5 and a small ε₂."]}, "run_times": {"this_property": ["r²SCAN single point with independent-particle optics (5 atoms, 2,048 k-points, 1,024-point k-mesh for the optics, 89 bands, k·p interpolation between the k-points, spin-polarised): 4.5 min on 4 vCPUs (Intel Xeon)."]}}